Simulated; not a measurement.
{"formula": "TmIn3", "space_group": "Pm-3m", "property": "electric field gradients and quadrupole couplings", "method": {"name": "r²SCAN", "program": "our DFT code", "known_error": "In our tests on 74 crystals, 83 quadrupole couplings of various elements lay typically 10% from the measured ones, and within 25% four times in five, though small ones can be far off."}, "notes": ["The gradients are for atoms at rest. Vzz is the tensor's principal value of largest size. A coupling is the size of eQVzz/h, for the isotope's tabulated quadrupole moment Q (Stone, IAEA, INDC(NDS)-0833, 2021).", "Spin–orbit coupling is left out, which can move the gradients at and beside In. In our tests it moved some heavy elements' by next to nothing, and Bi's in Bi₂Se₃ by over half.", "In our tests on five metals of lanthanides with 4f in the core, each relaxed in both codes, our DFT code's and VASP's gradients at atoms other than the lanthanide and Pt differed by up to a quarter, and small ones and their asymmetries by more.", "Any hyperfine field from the 4f moments of Tm is left out.", "The remaining notes are on the crystal's structure and ground state.", "Tm is calculated as trivalent, with its 4f electrons held in the core, so their moment and levels are left out. Its PAW file is pslibrary's, regenerated with an added f projector that was set by agreement with VASP."], "values": {"sites": {"Tm": {"Vzz_1e21_V_per_m2": 0.0}, "In": {"Vzz_1e21_V_per_m2": 11.8, "asymmetry": 0.0, "Vzz_axis": "along ⟨100⟩", "isotope": "115In", "quadrupole_coupling_size_MHz": 221, "highest_NQR_line_MHz": 36.9}}}, "structure": {"cell": {"a": 4.574}, "sites": [["Tm", "1a", 0, 0, 0], ["In", "3c", 0, 0.5, 0.5]], "relaxed_in": "r²SCAN", "starting_structure": "a measured one from the Crystallography Open Database"}, "ground_state": {"method": "r²SCAN", "program": "our DFT code", "energy_above_hull_meV_per_atom": 0, "magnetic_order_without_4f_moments": "none"}, "notes_on_the_results": {"notes": ["Among the atoms of In, Vzz lies along 3 different directions.", "By Löwdin's projections, In's p orbital along the axis of Vzz holds 0.56 electrons, and the two across it 0.73 each on average. These counts move charge from anions to cations, so they compare only between sites with like neighbours, and to about 0.03 electron. In our tests an imbalance of under 0.2 electron followed the gradient poorly."]}, "run_times": {"this_property": ["Our DFT code, r²SCAN single point with electric field gradients, 2 runs (4 atoms): 11 s (4,394 k-points) and 20 s (10,976 k-points) on 4 vCPUs (AMD EPYC).", "Our DFT code, r²SCAN single point (4 atoms, 2,916 k-points): 12 s on 4 vCPUs (AMD EPYC).", "Together these used 2.9 vCPU-minutes."]}}